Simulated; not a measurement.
{"formula": "UHSeI", "space_group": "R3m", "property": "orbital make-up of the electronic states", "method": {"name": "r²SCAN+rVV10, with Löwdin's projections of the states", "program": "our DFT code", "known_error": "In our tests on 61 crystals, our DFT code and VASP agreed within 0.05 eV on a centre and 1 point on a share nine times in ten, but another choice of orbitals often changes a share by 10 to 60% of itself, and typically moves a centre by 0.1 eV, or by 0.3 for an early metal's d and 0.7 for a metal's p."}, "notes": ["Our DFT code projects the states on free atoms' orbitals, made orthogonal by Löwdin's method, and our own script averages over energy, so counts and shares are approximate.", "A shell's centre is the mean energy of the middle 80% of its filled states, over all its element's atoms, and its marks are the means around their 10% and 90% points. Its count includes its share of the bonds, so a formally empty shell has one too.", "Energies are from the valence-band top, and states are counted down to −12 eV, or −17 for U 6d, Se 4p and I 5p. A shell may have gaps between its marks, so its centre is a mean and needn't be a level. Weight in a distant band can pull a mark far out, and the centre too.", "In reality the 5f states of U are much changed by spin–orbit coupling and by correlation, which are left out, so their figures are only a rough guide.", "The shares of the highest filled and the lowest empty state are means over any states that are degenerate with them. Those within 0.3 eV can differ, since a flatter band nearby can outweigh that state.", "The rest of the states lies in shells that aren't named, such as most elements' outer s, or in no orbital, as between the atoms. Most metals' empty p shells aren't projected on, so their neighbours' counts and shares take in part of that weight.", "The d shell of U is wide enough to take in part of the neighbours' states, so its weight in the filled states can be too high.", "These states are calculated without spin–orbit coupling, which would split I 5p and Se 4p.", "The remaining notes are on the crystal's structure and ground state.", "A partly filled 5f shell has several states in r²SCAN, and a calculation can end in one that is up to 0.1 eV per atom above the lowest, with another gap and another ranking of the magnetic orders.", "The ground state's moments on uranium are the spins alone, without the orbital moments that spin–orbit coupling brings. The real moments on uranium, and their order, may be quite different, or they may vanish.", "r²SCAN puts the filled 5f levels of uranium too high and the empty ones too low, so the real gap may be much wider than r²SCAN's.", "r²SCAN+rVV10 can choose the wrong magnetic order, or give one to a crystal that really has none."], "values": {"filled_shells": {"U 6d": {"electrons_per_atom": 2.6, "centre_eV": null, "lower_mark_eV": null, "upper_mark_eV": -1.7}, "U 5f": {"electrons_per_atom": 2.9, "centre_eV": -0.76, "lower_mark_eV": -2.5, "upper_mark_eV": -0.1}, "H 1s": {"electrons_per_atom": 1.0, "centre_eV": -3.96, "lower_mark_eV": -5.3, "upper_mark_eV": -1.9}, "Se 4p": {"electrons_per_atom": 4.3, "centre_eV": -2.07, "lower_mark_eV": -3.7, "upper_mark_eV": -1.4}, "I 5p": {"electrons_per_atom": 4.9, "centre_eV": -3.13, "lower_mark_eV": -4.7, "upper_mark_eV": -1.9}}, "shares_within_0.3_eV_of_the_valence_band_top_percent": {"U 5f": 89, "Se 4p": 5, "U 6d": 4, "I 5p": 1, "the rest": 1}, "shares_within_0.3_eV_of_the_conduction_band_bottom_percent": {"U 5f": 80, "Se 4p": 8, "I 5p": 7, "U 6d": 4, "H 1s": 1, "the rest": 1}, "shares_of_the_highest_filled_state_percent": {"U 5f": 86, "U 6d": 11, "Se 4p": 3}, "shares_of_the_lowest_empty_state_percent": {"U 5f": 100}, "other_spins_edge_below_the_valence_band_top_eV": 1.04, "other_spins_edge_above_the_conduction_band_bottom_eV": 1.3, "top_and_bottom_have_opposite_spins": false}, "structure": {"cell": {"a": 3.921, "c": 21.504}, "sites": [["U", "3a", 0, 0, 0], ["H", "3a", 0, 0, 0.3403], ["Se", "3a", 0, 0, 0.5866], ["I", "3a", 0, 0, 0.7691]], "relaxed_in": "r²SCAN+rVV10", "starting_structure": "a calculated one from the Alexandria database"}, "ground_state": {"method": "r²SCAN+rVV10", "program": "our DFT code", "energy_above_hull_meV_per_atom": 48, "magnetic_order": "ferromagnetic"}, "notes_on_the_results": {"notes": ["Part of U 6d lies far down, among the s bands, which pull its lower mark down to −10.9 eV, and can pull its centre too, which comes out at −3.87 eV, so neither is given as a value."]}, "run_times": {"this_property": ["Our DFT code, r²SCAN+rVV10 single point with density of states (4 atoms, 9×9×9 k-mesh, 17×17×17 k-mesh for the density of states, spin-polarised): 56 s on 16 vCPUs (Intel Xeon)."]}}